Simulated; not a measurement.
{"formula": "GdIrIn", "space_group": "P-62m", "property": "Mössbauer parameters", "of": {"nucleus": "193Ir"}, "method": {"name": "r²SCAN", "program": "dft", "known_error": "These runs use the DFT code's usual PAW data, as the ground state did."}, "notes": ["The hyperfine field rests on the calculated magnetic order, leaves out its orbital and dipolar parts, which can be as large, and isn't given as a value. It has hardly been tested at this nucleus, and may be several times off.", "Spin–orbit coupling is left out, which can move the gradients at and beside Gd, Ir and In. In our tests it moved some heavy elements' by next to nothing, and Bi's in Bi₂Se₃ by over half.", "The gradients are those of the magnetic state, whose order, uneven filling of the orbitals or slight distortion can give a site a gradient or an asymmetry that the structure's symmetry forbids.", "The remaining notes are on the crystal's structure and ground state.", "A non-collinear magnetic order, of which none was calculated, may be lower.", "r²SCAN can choose the wrong magnetic order in a metal."], "caution": "Some of these results are doubtful; see the notes after them.", "values": {"sites": {"Ir1": {"isomer_shift_mm_per_s": 0.5, "quadrupole_splitting_mm_per_s": 2.33, "Vzz_1e21_V_per_m2": 15.1, "asymmetry": 0.05, "Vzz_axis": "along c", "contact_hyperfine_field_T": null}, "Ir2": {"isomer_shift_mm_per_s": 1.44, "quadrupole_splitting_mm_per_s": 4.25, "Vzz_1e21_V_per_m2": 27.5, "asymmetry": 0.02, "Vzz_axis": "along c", "contact_hyperfine_field_T": null}}, "mean_isomer_shift_mm_per_s": 1.12}, "structure": {"cell": {"a": 7.487, "c": 3.995}, "sites": [["Gd", "3f", 0.4082, 0, 0], ["Ir", "1a", 0, 0, 0], ["Ir", "2d", "1/3", "2/3", 0.5], ["In", "3g", 0.7461, 0, 0.5]], "relaxed_in": "r²SCAN", "starting_structure": "a calculated one from the Materials Project"}, "ground_state": {"method": "r²SCAN", "program": "dft", "energy_above_hull_meV_per_atom": 0, "magnetic_order": "antiferromagnetic", "kind_of_order_is_decided_in_this_method": false}, "notes_on_the_results": {"notes": ["The parameters are for atoms at rest. Velocities are for the γ ray of 73 keV. The splitting has the sign of eQVzz, for the ground level's tabulated quadrupole moment Q of +751 mb (Stone, IAEA, INDC(NDS)-0833, 2021). A site's number counts its element's sites in the structure's order.", "At Ir1, a coarser mesh of k-points changes the quadrupole splitting by 0.12 mm/s.", "At Ir1 the calculation gives a contact hyperfine field of size 27.1 T.", "At Ir2 the calculation gives a contact hyperfine field of zero.", "By Löwdin's projections in the DFT code, Ir1's d orbitals hold 8.21 electrons, and dxy + dx²−y² − (dxz + dyz)/2 − dz² is +0.06, with z along the axis of Vzz; Ir2's d orbitals hold 8.21 electrons, and dxy + dx²−y² − (dxz + dyz)/2 − dz² is −0.05, with z along the axis of Vzz. These counts move charge from anions to cations, so they compare only between sites with like neighbours, and to about 0.03 electron. A positive imbalance makes Vzz more positive, but uneven p orbitals, which aren't counted, often outweigh it.", "The isomer shift is against Ir metal, from the density at the nucleus by a straight line that is fitted to the measured shifts of 7 sites. So few sites make the known error itself unsure, and five of them are complex ions, which we calculated in salts of our own choice.", "The remaining notes are on the crystal's structure and ground state.", "The magnetic order is undecided, since the lowest states are too close to rank with confidence."]}, "run_times": {"this_property": ["r²SCAN single point with electric field gradients (18 atoms, 576 k-points, spin-polarised): 4.3 min on 16 vCPUs (Intel Xeon).", "r²SCAN single point with electric field gradients on a coarser k-mesh as a check (18 atoms, 245 k-points, spin-polarised): 1.8 min on 16 vCPUs (Intel Xeon).", "r²SCAN single point (18 atoms, 288 k-points, spin-polarised): 2.5 min on 16 vCPUs (AMD EPYC).", "Together these used 2.3 vCPU-hours."]}}